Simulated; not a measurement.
{"formula": "MnTiO3", "space_group": "R-3", "property": "the optical frequencies, with the atoms that move in each", "method": {"name": "lattice dynamics at Γ, starting from the crystal as relaxed in RPBE", "program": "our DFT code", "run_in": "RPBE", "as_run": ["Our DFT code calculated the vibrations at Γ by perturbation theory in RPBE, for the relaxed crystal, in its magnetic order."], "in_general": "The harmonic frequencies at the zone centre of the primitive cell are calculated in the ground state's own method and magnetic order, for a metal or an insulator. They leave out the longitudinal shift, anharmonicity and the rest of the zone, so they can't show that a crystal is stable. Against 15 or more crystals' measurements, r²SCAN's and HSE06's highest frequency was typically 2 or 3% off, more if soft. Our DFT code gives the force constants, or VASP the forces on displaced atoms, from which our own scripts take them. The scripts impose the crystal's symmetry and the acoustic sum rule, and find the modes."}, "notes": ["Our DFT code calculated the vibrations at Γ by perturbation theory in RPBE, for the relaxed crystal, in its magnetic order."], "values": {"lowest_optical_vibration_at_Γ_in_cm⁻¹": 137, "highest_vibration_at_Γ_without_the_longitudinal_shift_in_cm⁻¹": 622}, "structure": {"cell": {"a": 5.188, "c": 14.521}, "sites": [["Mn", "6c", 0, 0, 0.1423], ["Ti", "6c", 0, 0, 0.3541], ["O", "18f", 0.0132, 0.3724, 0.9223]], "relaxed_in": "RPBE", "starting_structure": "a measured one from the Crystallography Open Database"}, "notes_on_the_results": {"notes": ["Optical vibrations at Γ in cm⁻¹, each with the element that has the largest share of its kinetic energy: 137 (90% Mn), 165 (×2, 90% Mn), 180 (×2, 58% Mn), 187 (55% Mn), 217 (89% Ti), 240 (×2, 91% O), 243 (×2, 70% O), 287 (×2, 53% O), 336 (80% O), 337 (99% O), 369 (×2, 91% O), 424 (52% O), 425 (100% O), 427 (×2, 66% O), 463 (×2, 85% O), 543 (×2, 85% O), 606 (98% O), 622 (94% O). In a polar crystal these are the transverse frequencies.", "Each element's frequency in cm⁻¹, if one of its atoms moved in every primitive cell, all in step, with the other atoms held, as a root mean square over sites and directions: Mn 168, Ti 312 and O 399. The root mean square of all the frequencies at Γ, with the three acoustic ones as zero, is 347 cm⁻¹."]}, "run_times": {"this_calculation": ["Our DFT code, RPBE DFPT Γ-point phonons with their ground state (10 atoms, 162 k-points, spin-polarised): 1.8 min on 16 vCPUs (AMD EPYC)."]}}